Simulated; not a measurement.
{"formula": "Sc3Pt7Si4", "space_group": "C2/m", "property": "relaxed structure and formation energy", "method": {"name": "r²SCAN", "program": "our DFT code", "known_error": "On alloys and other crystals with few anions or none in our tests, it missed measured formation enthalpies by 0.05 eV per atom and volumes by 1.5% on average. Its competing phases and elements may have used any of our builds. Put on one zero, their energies agreed within 0.13 meV per atom in nine of ten, but about one magnetic run in fifty ended in another state."}, "notes": ["A learned potential took the relaxation's first steps, and DFT finished it. No distortion of lower symmetry was looked for, except any that an order of spins or orbitals brings, so the crystal may be unstable against one.", "The values with spin–orbit coupling rest on a further run, with no atom moved. All the others leave it out. In our tests on six compounds, our DFT code and VASP differed by 0.01 eV per atom on average in the coupling's effect on the formation energy.", "The hull is built from a list of measured and predicted phases of these elements, in the same method. Most of those were relaxed by a learned potential and then loosely by DFT, which in a few left the potential's cell as it was.", "In our tests the cohesive energies of 22 transition metals missed by 0.4 eV per atom on average, and a compound carries its elements' errors in proportion.", "The states at the Fermi level are averaged over about 0.1 eV.", "A label such as Sc1 counts that element's sites, in the structure's order.", "The formation energy is relative to hcp Sc (ferromagnetic in r²SCAN, unlike the real metal; the moments lower that metal by about 40 meV per Sc atom), fcc Pt and diamond Si.", "Our list of phases has no other structure of this formula, so none was compared."], "structure": {"cell": {"a": 15.019, "b": 3.904, "c": 9.152, "beta": 124.03}, "sites": [["Sc", "2a", 0, 0, 0], ["Sc", "4i", 0.329, 0, 0.3335], ["Pt", "2c", 0, 0, 0.5], ["Pt", "4i", 0.1689, 0, 0.4225], ["Pt", "4i", 0.3048, 0, 0.9579], ["Pt", "4i", 0.4917, 0, 0.7323], ["Si", "4i", 0.112, 0, 0.8255], ["Si", "4i", 0.3309, 0, 0.731]], "relaxed_in": "r²SCAN", "before_relaxation": {"source": "a calculated one from the Alexandria database", "space_group": "C2/m", "cell": {"a": 15.101, "b": 3.928, "c": 9.184, "beta": 123.88}, "sites": [["Sc", "2a", 0, 0, 0], ["Sc", "4i", 0.3287, 0, 0.3327], ["Pt", "2c", 0, 0, 0.5], ["Pt", "4i", 0.1686, 0, 0.4232], ["Pt", "4i", 0.305, 0, 0.9589], ["Pt", "4i", 0.4915, 0, 0.7316], ["Si", "4i", 0.112, 0, 0.8257], ["Si", "4i", 0.3309, 0, 0.7312]]}}, "values": {"formation_energy_eV_per_atom": -1.122, "energy_above_hull_meV_per_atom": 27, "cohesive_energy_eV_per_atom": 6.16, "band_gap_eV": 0.0, "states_at_fermi_level_per_eV_per_atom": 0.41, "unenhanced_sommerfeld_coefficient_mJ_per_K2_per_mol_of_atoms": 0.95, "density_g_per_cm3": 12.04, "volume_Å3_per_atom": 15.89, "magnetic_order": "none", "formation_energy_with_spin_orbit_eV_per_atom": -1.103, "band_gap_with_spin_orbit_eV": 0.0, "states_at_fermi_level_with_spin_orbit_per_eV_per_atom": 0.4, "dimensions_of_bonding": 3, "is_polar": false, "nearest_neighbours_Å": {"Pt–Si": 2.32, "Sc–Si": 2.86}, "neighbours": {"Sc1": "6 Si (2 at 2.90 and 4 at 3.05 Å) and 10 Pt (4 at 3.08, 2 at 3.23 and 4 at 3.36 Å)", "Sc2": "4 Si (2 at 2.86 and 2 at 2.89 Å) and 10 Pt at 2.89 to 3.25 Å", "Pt1": "2 Si at 2.47 Å (180° apart), 4 Sc at 2.89 Å and 6 Pt (4 at 2.94 and 2 at 2.99 Å) [cuboctahedron]", "Pt2 and Pt4": "3 Si at 2.41 to 2.49 Å, 5 Pt at 2.77 to 2.99 Å and 4 Sc at 2.94 to 3.23 Å", "Pt3": "4 Si (1 at 2.32, 1 at 2.44 and 2 at 2.56 Å), 3 Pt (1 at 2.77 and 2 at 2.92 Å) and 5 Sc (2 at 2.99, 1 at 3.25 and 2 at 3.36 Å)", "Si1": "6 Pt (1 at 2.44, 3 at 2.47 and 2 at 2.56 Å) and 3 Sc (2 at 2.86 and 1 at 2.90 Å)", "Si2": "5 Pt (1 at 2.32, 3 at 2.41 and 1 at 2.49 Å) and 4 Sc (2 at 2.89 and 2 at 3.05 Å)"}, "shortest_distances_of_other_pairs_Å": {"Si–Si": 3.84, "Sc–Sc": 3.9}, "lowest_mixture_of_other_formulas": [{"formula": "Sc2Pt3Si2", "space_group": "Pbam", "share_of_atoms": 0.5, "formation_energy_eV_per_atom": -1.274, "structure_is_from": "the Materials Project"}, {"formula": "ScPt2Si", "space_group": "Cmcm", "share_of_atoms": 0.286, "formation_energy_eV_per_atom": -1.214, "structure_is_from": "the Materials Project"}, {"formula": "Pt2Si", "space_group": "I4/mmm", "share_of_atoms": 0.214, "formation_energy_eV_per_atom": -0.769, "structure_is_from": "the Materials Project"}], "energy_above_that_mixture_meV_per_atom": 27}, "notes_on_the_results": {"notes": ["The relaxed crystal is itself among the listed phases, one from Alexandria.", "No lower state came from starting with parallel or opposed spins."]}, "run_times": {"relaxation_and_ground_state": ["The learned potential PET-MAD, first guess at the structure, which DFT may not use (14 atoms): 14 s on 4 vCPUs (AMD EPYC).", "Our DFT code, r²SCAN single point, 3 runs (14 atoms): from 20 s (144 k-points, light settings) to 27 s (160 k-points, light settings) on 4 vCPUs (AMD EPYC), summing to 70 s.", "Our DFT code, r²SCAN single point, 11 runs: from 9 s (14 atoms, 144 k-points, spin-polarised, light settings) to 39 s (28 atoms, 72 k-points, spin-polarised, light settings) on 16 vCPUs (AMD EPYC), summing to 3.4 min.", "Our DFT code, r²SCAN relaxation (14 atoms, 200 k-points, 6 steps): 25 s on 16 vCPUs (AMD EPYC).", "Our DFT code, r²SCAN single point with band energies (14 atoms, 240 k-points, bands at 309 k-points): 24 s on 16 vCPUs (AMD EPYC).", "Our DFT code, r²SCAN single point with density of states (14 atoms, 108 k-points, 864-point k-mesh for the density of states): 13 s on 16 vCPUs (AMD EPYC).", "Our DFT code, r²SCAN+SOC single point with density of states (14 atoms, 108 k-points, 864-point k-mesh for the density of states): 76 s on 16 vCPUs (Intel Xeon).", "Together these used 97 vCPU-minutes."]}}